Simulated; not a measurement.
{"formula": "Ca3InP3", "space_group": "Pnma", "property": "self-trapping of a carrier as a small polaron", "of": {"carrier": "electron"}, "method": {"name": "r²SCAN supercell at one k-point, searched from several distortions in PBEsol, with the carrier's self-interaction avoided by taking its energy from an orbital of the distorted, neutral cell and its forces from a run with a twentieth of it, and corrected for the cell's size", "program": "VASP 6.6.1, with our DFT code for the permittivities, and pydefect 0.10.1 for the correction", "known_error": "In 34 cases in oxides and halides, of which only three were free holes, it agreed with measurement on whether a carrier traps itself."}, "notes": ["A starting distortion around a single atom was calculated for Ca and In, and for no other element.", "The remaining notes are on the crystal's structure and ground state.", "The gap in r²SCAN is typically 20 to 30% too narrow, by our tests."], "values": {"trapping_energy_eV": 0.0}, "structure": {"cell": {"a": 12.064, "b": 4.145, "c": 13.512}, "sites": [["Ca", "4c", 0.0665, 0.25, 0.1016], ["Ca", "4c", 0.2698, 0.25, 0.2896], ["Ca", "4c", 0.3471, 0.25, 0.0053], ["In", "4c", 0.0508, 0.25, 0.7], ["P", "4c", 0.0511, 0.25, 0.367], ["P", "4c", 0.1028, 0.25, 0.8865], ["P", "4c", 0.2526, 0.25, 0.6287]], "relaxed_in": "r²SCAN", "starting_structure": "a calculated one from the Materials Project"}, "ground_state": {"method": "r²SCAN", "program": "our DFT code", "energy_above_hull_meV_per_atom": 0, "magnetic_order": "none"}, "notes_on_the_results": {"notes": ["The supercell has 84 atoms, and its images lie 12.1 Å apart. In that cell, at one mean-value k-point, away from Γ, VASP relaxed five starting distortions with PBEsol, and then with r²SCAN the lowest that stayed localised and the likeliest that didn't. In r²SCAN, at that k-point, the undistorted cell's lowest empty orbital is 53% on Ca, 28% on In and 19% on P, counting only what lies within spheres about the atoms, which would miss much of it if it is s-like. The electron's level is the energy of the lowest empty orbital of the distorted, neutral cell.", "A localised electron is only metastable, and costs 0.31 eV more than a free one at the conduction-band bottom. So the trapping energy is given as 0. Its level lies 0.27 eV below that edge, and the distortion costs 0.58 eV.", "31% of its orbital is on one In, with 33% in all on three P nearby. The In's 4 bonds to P, of 2.57 to 2.62 Å, lengthen by between 0.07 and 0.25 Å. The In moves 0.19 Å relative to those neighbours.", "These energies already include pydefect's correction for the cell's small size, mostly for the ions' polarisation beyond it. It lowers the electron's energy by 0.09 eV and deepens its level by 0.19 eV, but those parts depend on the supercell, and only the totals belong to the crystal. The correction uses a high-frequency permittivity of 8.0 to 8.4 by axis, and a static permittivity of 16 to 22 by axis."]}, "run_times": {"this_property": ["Our DFT code, r²SCAN single point (28 atoms, 20 k-points): 23 s on 4 vCPUs (Intel Xeon 6975P-C).", "Our DFT code, r²SCAN DFPT Γ-point phonons, permittivity and Born charges with their ground state (28 atoms, 40 k-points, 176-point k-mesh for the density and further k-points of its own for the field's response): 7.5 min on 16 vCPUs (AMD EPYC).", "pydefect, finite-size charge corrections, 4 runs: 3 to 6 s each on 4 vCPUs (AMD EPYC), summing to 15 s."]}}